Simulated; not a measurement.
{"formula": "BSCl", "space_group": "Pnma", "property": "spin–orbit splittings at the band edges", "method": {"name": "r²SCAN with spin–orbit coupling", "program": "dft", "known_error": "In our tests on 11 semiconductors with no atom heavier than tellurium, r²SCAN's split-off energies were typically 5% under the measured ones (in Carrier and Wei, arXiv:cond-mat/0403409), while its gaps are usually too narrow, and its spin splittings have had only one test against measurement (Sakano et al., arXiv:1205.3005)."}, "notes": ["The bands, and so the gap, were made self-consistent with spin–orbit coupling, with no atom moved.", "The crystal has an inversion, which with time reversal keeps every level twofold, so no band's spins are split.", "The remaining notes are on the crystal's structure and ground state.", "The gap in r²SCAN+rVV10 is typically 20 to 30% too narrow, by our tests."], "structure": {"cell": {"a": 12.79, "b": 3.121, "c": 5.221}, "sites": [["B", "4c", 0.2076, 0.25, 0.1754], ["S", "4c", 0.2116, 0.25, 0.7951], ["Cl", "4c", 0.073, 0.25, 0.2629]], "relaxed_in": "r²SCAN+rVV10", "starting_structure": "a calculated one from the Alexandria database"}, "values": {"r²SCAN_gap_without_the_coupling_eV": 3.02, "r²SCAN_gap_with_the_coupling_eV": 3.02, "valence_top_at": "Γ", "conduction_bottom_at": "Γ", "valence_spin_splitting_meV": 0, "valence_spin_splitting_coefficient_α_eV_Å": 0, "conduction_spin_splitting_meV": 0, "conduction_spin_splitting_coefficient_α_eV_Å": 0}, "ground_state": {"method": "r²SCAN+rVV10", "program": "dft", "energy_above_hull_meV_per_atom": 35, "magnetic_order": "none"}, "notes_on_the_results": {"notes": ["Without the coupling, neither edge is a threefold level that lies clear of the other bands, so no split-off energy is given."]}, "run_times": {"this_property": ["r²SCAN single point, 2 runs (12 atoms): 6 s (48 k-points) and 10 s (180 k-points) on 4 vCPUs (Intel Xeon).", "r²SCAN single point with band energies (12 atoms, 48 k-points, bands at 90 k-points): 7 s on 16 vCPUs (Intel Xeon).", "r²SCAN single point with band energies (12 atoms, 48 k-points, bands at 15 k-points): 7 s on 4 vCPUs (Intel Xeon).", "r²SCAN+SOC single point with band energies (12 atoms, 48 k-points, with a search for the band edges over many further k-points): 8 s on 16 vCPUs (Intel Xeon).", "Together these used 5.5 vCPU-minutes."]}}